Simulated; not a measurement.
{"material": "amorphous SiO₂/largely crystalline HfO₂ with an oxide layer of 50% Bi and 50% Ca", "family": "dipole layers between amorphous silica and largely crystalline hafnia", "design": {"dopant": "Ca", "codopant": "Bi", "share": 50}, "added_cations_1e14_per_cm2": {"Bi": 3.63, "Ca": 3.63}, "method": "Learned potentials made this structure. NEP89 quenched the two films, and PET-MAD relaxed them, and then, with every mass set to 25 u, melted the middle of the stack at 5000 K, held it at 3200 K for 4.5 ps, cooled it to 1400 K in 9 ps and then to 100 K, and relaxed it. r²SCAN at 500 eV (PAW, Γ point, dipole correction) then relaxed it for up to 12 steps, towards 0.12 eV/Å. Atoms tagged 0 stayed where the potentials put them, and those tagged 2 moved as one body. The undoped stacks' and crystalline oxides' values were calculated beforehand in the DFT code, with the same PAW files. A threshold shift is the vacuum step of a blank, which is the same stack with a layer of HfO₂, less this stack's.", "check_against_measurements": "This method missed its check: for six elements, differences between mean shifts were 0.32 V off, where 0.25 was allowed and predicting no change gives 0.44. That supports a large change's direction, and not its size. The other quantities are unchecked. No measured shift was compared for Bi. No measured shift was compared for Ca.", "limits": "There is no silicon channel, gate metal or fixed charge, and the layer was put at the interface by hand. The potentials have no explicit long-range electrostatics. PET-MAD's energies favour large dipoles more than r²SCAN's do, so it probably exaggerates differences between layers. The slab's free faces can set its gap. The melt's height is fixed by an assumed volume for each oxide, which the added thickness mostly repeats.", "note": "This is one small glass. Its step scatters from glass to glass by 0.6 to 1.2 V, depending on the layer, so only the mean of many is a prediction. A state's shares are as the DFT code divides it among the atoms, and another division would give other shares.", "zero_of_the_shifts": "The blank only adds HfO₂ to HfO₂, which should shift nothing, yet its vacuum step lies 0.26 ± 0.05 V from that of the stack with no layer, for an unknown cause. So the zero of these shifts is unsure by about that much, and those from the blank were mostly more negative than the measured ones.", "threshold_shift_of_all_cells_V": {"mean": -0.897, "standard_error": 0.081, "cells": 127, "mean_from_the_stack_with_no_layer": -0.626}, "r2SCAN": {"vacuum_step_hafnia_less_silica_eV": -0.711, "slab_gap_eV": 3.485, "highest_filled_state_shares": {"Si": 0.0, "O": 0.95, "Hf": 0.03, "Bi": 0.0, "Ca": 0.01}, "lowest_empty_state_shares": {"Si": 0.02, "O": 0.39, "Hf": 0.02, "Bi": 0.53, "Ca": 0.03}, "threshold_shift_V": -0.53, "largest_force_left_eV_per_angstrom": 0.094, "dopants": {"Bi": {"effective_coordination_number": 3.64, "oxygen_bond_angstrom": 2.172, "share_of_its_oxygens_on_Si": 0.53, "share_of_its_oxygens_on_Hf": 0.53}, "Ca": {"effective_coordination_number": 5.27, "oxygen_bond_angstrom": 2.35, "share_of_its_oxygens_on_Si": 0.88, "share_of_its_oxygens_on_Hf": 0.24}}, "Si_O_Si_bridges": 40, "oxygens_on_one_Si": 17, "O_O_bonds": 0}, "structure_from_the_learned_potentials": {"cell_angstrom": [10.5, 10.5, 29.0], "elements": "Si Si O O O O Si Si O Si Si Si O O Si O O O O O Si Si Si O Si Si O O Si Si O Si O O O O O Si Si O O O O O O O O O O O Si O Si O O O Si O O O Si O O O O O O O O Si Si O O O O O Hf Hf Hf O O O Hf O O O O O Hf O Hf O Hf O O O O Hf O O Hf O Hf Hf Hf O O Hf Hf O Hf O O O O O Hf O O O O O Hf Hf Hf O Hf O Hf O O O O O O Hf O O O O O Hf O Hf Bi Ca O Ca O O Bi O Ca O O Bi O O O O Bi Ca", "tags": "111011101000100000101010100111110001000011100110010010100101111001100101112111111212122221212121122212221112112222121112212121122211112222221121111111111111111111", "positions_angstrom": [[2.543, 0.717, 15.356], [8.067, 1.114, 9.14], [1.841, 5.685, 9.481], [2.651, 1.291, 7.151], [3.974, 1.212, 11.435], [8.194, 5.615, 11.221], [9.273, 5.636, 16.878], [8.625, 1.405, 6.041], [10.003, 7.474, 10.601], [2.862, 2.906, 7.081], [1.826, 6.92, 8.434], [10.411, 3.842, 5.992], [7.846, 6.02, 16.265], [6.499, 3.457, 7.315], [7.624, 4.631, 7.359], [4.256, 3.054, 6.16], [7.015, 5.874, 6.535], [8.949, 10.359, 5.619], [4.709, 4.309, 13.513], [7.37, 8.236, 5.493], [9.59, 0.41, 11.786], [3.783, 0.12, 7.188], [2.348, 4.217, 9.832], [3.461, 9.398, 6.157], [8.455, 7.154, 10.989], [7.291, 8.768, 8.699], [8.755, 1.414, 7.685], [3.941, 9.343, 19.445], [0.138, 3.12, 11.503], [7.792, 4.126, 10.394], [0.139, 1.603, 12.085], [6.188, 3.897, 12.991], [2.096, 7.242, 5.288], [6.136, 8.044, 7.809], [7.091, 1.838, 5.555], [3.389, 4.238, 11.016], [9.135, 4.276, 6.904], [0.604, 6.722, 5.775], [6.324, 7.329, 6.346], [3.176, 3.6, 8.54], [3.408, 0.572, 14.0], [8.722, 7.676, 12.587], [7.301, 2.446, 9.703], [7.843, 4.937, 8.922], [9.776, 2.42, 5.41], [7.417, 7.996, 10.113], [1.63, 8.247, 9.307], [1.421, 3.504, 6.575], [3.222, 7.095, 7.611], [9.114, 3.427, 11.079], [3.409, 7.758, 6.133], [8.639, 8.682, 7.74], [6.928, 0.794, 13.554], [4.869, 7.239, 5.624], [0.789, 7.039, 12.98], [10.0, 7.893, 5.51], [8.78, 8.806, 6.092], [0.031, 9.602, 12.096], [7.026, 10.352, 8.947], [9.111, 2.209, 15.79], [4.121, 0.098, 12.583], [7.198, 4.961, 13.758], [1.069, 3.261, 10.179], [5.224, 0.85, 6.964], [3.758, 9.966, 8.649], [0.594, 4.041, 12.751], [6.367, 4.072, 11.333], [0.204, 5.249, 5.155], [0.657, 6.54, 7.393], [10.36, 7.995, 12.131], [5.748, 2.313, 6.443], [9.172, 0.544, 10.217], [1.282, 4.514, 17.842], [2.384, 4.756, 14.957], [7.933, 2.498, 23.84], [5.994, 0.851, 17.805], [2.483, 2.811, 18.328], [0.134, 4.508, 19.604], [7.484, 7.729, 19.689], [8.313, 0.371, 12.76], [4.105, 6.08, 19.336], [2.683, 6.003, 23.833], [3.204, 7.596, 20.006], [10.374, 2.501, 23.783], [6.444, 2.331, 20.203], [7.935, 5.997, 23.835], [2.676, 9.502, 23.837], [10.328, 7.754, 21.826], [9.079, 7.75, 23.412], [0.203, 9.605, 17.927], [6.492, 9.498, 22.312], [1.029, 1.329, 18.231], [9.08, 0.747, 23.415], [1.275, 6.214, 20.191], [7.605, 4.245, 22.023], [10.222, 5.195, 15.603], [3.502, 1.256, 19.005], [3.826, 0.749, 23.413], [5.078, 0.748, 21.828], [7.608, 0.746, 22.027], [9.883, 0.586, 19.339], [5.079, 7.747, 21.826], [3.826, 7.751, 23.41], [3.829, 4.25, 23.414], [5.334, 0.535, 19.578], [6.458, 9.445, 20.236], [9.336, 2.764, 19.843], [1.243, 6.003, 22.306], [2.258, 10.063, 18.346], [6.69, 5.696, 20.063], [6.493, 5.997, 22.311], [7.606, 7.75, 22.024], [5.078, 4.249, 21.83], [10.33, 0.749, 21.827], [9.15, 6.483, 19.781], [10.375, 6.002, 23.78], [0.068, 7.897, 19.313], [1.225, 9.477, 20.217], [1.504, 3.112, 20.057], [2.356, 7.754, 22.018], [2.358, 0.753, 22.021], [9.136, 4.564, 18.091], [6.492, 2.495, 22.313], [5.525, 5.554, 18.121], [1.24, 9.503, 22.307], [6.657, 2.348, 13.123], [4.145, 3.841, 15.566], [10.37, 9.503, 23.782], [1.243, 2.502, 22.309], [2.681, 2.502, 23.838], [7.185, 0.526, 15.125], [2.077, 7.885, 18.367], [8.998, 9.155, 19.693], [6.672, 3.809, 17.938], [5.117, 9.498, 23.78], [9.08, 4.247, 23.41], [5.123, 2.498, 23.786], [5.125, 6.002, 23.786], [7.928, 9.499, 23.845], [2.357, 4.252, 22.023], [3.968, 4.059, 17.594], [7.631, 3.824, 19.659], [10.329, 4.248, 21.824], [7.125, 1.996, 16.669], [6.498, 6.652, 14.888], [0.597, 3.09, 15.033], [2.852, 10.085, 16.45], [4.927, 2.67, 10.211], [2.799, 2.236, 16.049], [6.448, 7.36, 18.068], [9.587, 0.13, 15.999], [5.045, 5.75, 16.046], [2.563, 5.375, 12.774], [10.17, 6.912, 17.417], [3.424, 9.264, 11.925], [1.656, 6.165, 16.513], [8.616, 0.859, 17.907], [0.957, 0.802, 15.011], [5.79, 2.838, 15.531], [5.708, 10.373, 12.994], [2.345, 10.019, 10.185], [9.453, 5.473, 13.366]]}, "structure_after_r2SCAN": {"cell_angstrom": [10.5, 10.5, 29.0], "elements": "Si Si O O O O Si Si O Si Si Si O O Si O O O O O Si Si Si O Si Si O O Si Si O Si O O O O O Si Si O O O O O O O O O O O Si O Si O O O Si O O O Si O O O O O O O O Si Si O O O O O Hf Hf Hf O O O Hf O O O O O Hf O Hf O Hf O O O O Hf O O Hf O Hf Hf Hf O O Hf Hf O Hf O O O O O Hf O O O O O Hf Hf Hf O Hf O Hf O O O O O O Hf O O O O O Hf O Hf Bi Ca O Ca O O Bi O Ca O O Bi O O O O Bi Ca", "tags": "111011101000100000101010100111110001000011100110010010100101111001100101112111111212122221212121122212221112112222121112212121122211112222221121111111111111111111", "positions_angstrom": [[2.729, 0.692, 15.209], [8.076, 1.105, 9.134], [1.858, 5.688, 9.48], [2.651, 1.291, 7.151], [4.022, 1.148, 11.276], [8.256, 5.591, 11.197], [9.481, 5.748, 16.637], [8.625, 1.405, 6.041], [10.01, 7.459, 10.503], [2.862, 2.906, 7.081], [1.826, 6.92, 8.434], [10.411, 3.842, 5.992], [8.274, 6.259, 15.696], [6.499, 3.457, 7.315], [7.624, 4.631, 7.359], [4.256, 3.054, 6.16], [7.015, 5.874, 6.535], [8.949, 10.359, 5.619], [4.764, 4.258, 13.382], [7.37, 8.236, 5.493], [9.673, 0.396, 11.703], [3.783, 0.12, 7.188], [2.339, 4.208, 9.816], [3.461, 9.398, 6.157], [8.479, 7.129, 10.944], [7.291, 8.768, 8.699], [8.755, 1.414, 7.685], [4.104, 9.395, 19.286], [0.152, 3.12, 11.464], [7.82, 4.118, 10.373], [0.202, 1.597, 12.035], [6.253, 3.854, 12.903], [2.096, 7.242, 5.288], [6.136, 8.044, 7.809], [7.091, 1.838, 5.555], [3.387, 4.198, 10.992], [9.135, 4.276, 6.904], [0.604, 6.722, 5.775], [6.324, 7.329, 6.346], [3.176, 3.6, 8.54], [3.588, 0.579, 13.851], [8.784, 7.682, 12.523], [7.316, 2.434, 9.682], [7.843, 4.937, 8.922], [9.776, 2.42, 5.41], [7.413, 7.975, 10.101], [1.641, 8.253, 9.299], [1.421, 3.504, 6.575], [3.222, 7.095, 7.611], [9.123, 3.378, 11.047], [3.409, 7.758, 6.133], [8.639, 8.682, 7.74], [6.998, 0.751, 13.396], [4.869, 7.239, 5.624], [0.859, 7.047, 12.867], [10.0, 7.893, 5.51], [8.78, 8.806, 6.092], [0.116, 9.583, 11.97], [7.026, 10.352, 8.947], [9.266, 2.145, 15.551], [4.232, 0.054, 12.433], [7.256, 4.931, 13.637], [1.058, 3.253, 10.12], [5.224, 0.85, 6.964], [3.758, 9.966, 8.649], [0.624, 4.062, 12.684], [6.381, 4.098, 11.252], [0.204, 5.249, 5.155], [0.657, 6.54, 7.393], [10.409, 7.981, 12.02], [5.748, 2.313, 6.443], [9.233, 0.537, 10.146], [1.457, 4.533, 17.696], [2.562, 4.749, 14.834], [8.072, 2.558, 23.619], [6.158, 0.888, 17.611], [2.639, 2.836, 18.204], [0.259, 4.582, 19.383], [7.653, 7.754, 19.441], [8.409, 0.319, 12.677], [4.28, 6.153, 19.112], [2.823, 6.062, 23.613], [3.399, 7.637, 19.832], [10.514, 2.56, 23.562], [6.6, 2.385, 19.989], [8.074, 6.056, 23.614], [2.816, 9.561, 23.617], [10.468, 7.813, 21.606], [9.219, 7.809, 23.192], [0.391, 9.664, 17.667], [6.632, 9.557, 22.092], [1.208, 1.377, 18.016], [9.22, 0.806, 23.194], [1.446, 6.259, 19.981], [7.745, 4.304, 21.803], [10.521, 5.19, 15.487], [3.677, 1.293, 18.845], [3.966, 0.809, 23.192], [5.218, 0.808, 21.608], [7.747, 0.805, 21.806], [10.082, 0.633, 19.14], [5.219, 7.807, 21.605], [3.966, 7.81, 23.189], [3.969, 4.31, 23.194], [5.512, 0.58, 19.382], [6.62, 9.46, 19.999], [9.482, 2.823, 19.591], [1.383, 6.062, 22.086], [2.448, 10.111, 18.17], [6.836, 5.763, 19.86], [6.632, 6.056, 22.091], [7.746, 7.809, 21.804], [5.218, 4.308, 21.609], [10.47, 0.809, 21.606], [9.342, 6.489, 19.591], [10.515, 6.061, 23.559], [0.239, 7.937, 19.106], [1.294, 9.626, 19.986], [1.617, 3.13, 19.886], [2.496, 7.813, 21.798], [2.498, 0.812, 21.801], [9.255, 4.678, 17.83], [6.632, 2.555, 22.092], [5.684, 5.551, 17.919], [1.38, 9.562, 22.087], [6.706, 2.288, 12.924], [4.31, 3.794, 15.419], [10.51, 9.562, 23.562], [1.383, 2.561, 22.089], [2.821, 2.561, 23.618], [7.199, 0.513, 14.971], [2.245, 7.968, 18.23], [9.158, 9.171, 19.423], [6.846, 3.848, 17.74], [5.257, 9.557, 23.56], [9.22, 4.306, 23.19], [5.263, 2.557, 23.566], [5.265, 6.061, 23.565], [8.068, 9.558, 23.625], [2.497, 4.311, 21.803], [4.127, 4.072, 17.44], [7.782, 3.88, 19.46], [10.469, 4.307, 21.604], [7.315, 1.977, 16.447], [6.571, 6.702, 14.65], [0.759, 3.037, 14.904], [3.092, 10.071, 16.294], [4.953, 2.702, 10.153], [2.979, 2.215, 15.878], [6.744, 7.288, 17.759], [9.774, 0.048, 15.837], [5.223, 5.73, 15.878], [2.616, 5.405, 12.688], [10.384, 6.988, 17.223], [3.491, 9.223, 11.829], [1.898, 6.146, 16.362], [8.804, 0.865, 17.694], [1.138, 0.737, 14.889], [6.032, 2.939, 15.332], [5.822, 10.305, 12.783], [2.358, 10.038, 10.169], [9.51, 5.52, 13.412]]}, "run_times": ["melt and quench of 2 cells with the learned potential PET-MAD, 64 runs (162 atoms): 3,067 to 6,773 s each on 4 vCPUs (AMD EPYC, Intel Xeon).", "r²SCAN relaxation, 128 runs (162 atoms): 112 to 903 s each on 16 vCPUs (AMD EPYC, Intel Xeon).", "HSE06 single point, 4 runs (162 atoms): 463 to 796 s each on 16 vCPUs (AMD EPYC)."]}